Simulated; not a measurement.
{"title": "A matched pair for the selective deposition of Ir: Ir(MeCp)(chd), with aniline as the inhibitor, on TiN(100) and on Si₃N₄", "precursor": "Ir(MeCp)(chd) [(1,3-cyclohexadiene)(methylcyclopentadienyl)iridium]", "inhibitor": "aniline", "co-reactant": "H₂ [hydrogen]", "series": ["Selective deposition: each precursor, after aniline, on two surfaces. The first is bare TiN(100), and the second is amorphous Si₃N₄ with 4.3 NH₂ and 4.3 NH per nm²"], "method": "Plane-wave PAW DFT, on periodic slabs. Learned potentials quenched any glass and proposed the poses and paths, and r²SCAN+rVV10 refined the lowest, so it gives the structures, bond lengths and charges. The other functionals' energies are single points on those structures, with hybrids only where the slab has a gap. A lower pose or path may exist, and only a few sorts of first reaction were searched. On a layer those were up to three sorts at what is left of the surface, and one attack on the inhibitor.", "known_errors": "Such calculations failed our test of whether they predict a measured selectivity. A kinetic rule, which we fixed beforehand, turned their energies into a call of growth on one surface, on the other, or with no selectivity. It was right for 22 of 50 published cases (44%), where always saying “no selectivity” is right for 25. Of the 25 selective cases it got 6 and had 3 backwards, and it called 9 of the other 25 selective. Where all the functionals agreed it was right for 19 of 38. On 24 further cases it got 11, as does that same guess. This tests the slabs, the energies and that rule together, and says nothing of any one energy's accuracy. The simpler comparisons of rates that are given here weren't tested themselves, and neither they nor the methods' agreement should be read as a forecast of whether or where a film grows. Each surface is one small, ideal patch, which is taken to stay as it is. A rate is that of the most reactive site that was found, however scarce, so a face with few such sites can seem as reactive as one with many. Steps, grain boundaries, dirt, later reactions, the precursor's decomposition in the gas and the growth of nuclei are left out, so a ratio of first steps' rates isn't a film's selectivity. This method's transition states missed our check against measurements: r²SCAN+rVV10 put 18 of 19, mostly of small molecules on silicon and metals, lower against the gas than experiments do, and was off by 0.38 eV on average (76% of their mean size, or 3.7 decades in a rate at 250 °C), and rev-vdW-DF2 by 0.30 eV (59%). A second check judged r²SCAN+rVV10's mean errors by pass marks that we fixed beforehand. Its measurements are mostly of small molecules, and its desorptions mostly of weakly bound ones, near 200 K. The 55 free-energy barriers to desorption from metals were 22% off, mostly too high, which passes, but is no better than guessing one value for all (rev-vdW-DF2 was 30% off, mostly too low, and misses). Without Au and Ag r²SCAN+rVV10's error is 32%, which would miss. The 31 on bare oxides and graphite were 18% off, which passes (rev-vdW-DF2 was 29% off, and misses). The 20 prefactors of desorption were 1.5 decades off, mostly too high, which only just passes, but is no better than guessing one value for all. The 16 free-energy barriers to a first reaction on metals were 26% off, mostly too low, which misses (rev-vdW-DF2 was 26% off, mostly too low, and misses). The 14 free-energy barriers to a layer's decomposition on metals were 51% off, mostly too high, which misses, and is no better than guessing one value for all (rev-vdW-DF2 was 50% off, and misses). The worst was four times too high, in a perfect layer that left its fragments no free site, and 3 more layers gave no value. The 10 chances that a precursor reacts at a collision were 4.2 decades off, too high in 8, which misses, and is no better than guessing one value for all (rev-vdW-DF2 was 4.0 decades off, too high in 8, and misses). About half of those references are our estimates from the dose that saturates a face, whereas the calculation is for its best site. The 12 chances that H₂ or CH₄ reacts at a collision with a metal were 1.6 decades off, too high in 12, which passes (rev-vdW-DF2 was 1.0 decades off, too high in 10, and passes). The 43 full layers' densities were 27% off, which misses. On metals the outcome was right for 42 of 43 molecules that react on heating, and 18 of 27 that leave whole, which misses. Another 5 of its slowest cases hadn't ended. No rate was checked for a precursor of Mo, Ru or Hf, on a native oxide, or for any precursor on a layer. The Si₃N₄ slab isn't in its lowest form. The values here count from the slab as it was prepared, unless they say otherwise.", "definitions": "Energies are electronic ones, in eV, with no zero-point term. A binding energy, a top and a reaction energy count from the surface and the molecule apart, and are negative where they lie lower. A reaction's top is its highest saddle, or what stands in for one, and its products may lie higher still. Its barrier is that top above the whole molecule's bound state, as it's given. No barrier was searched between that state and the gas or a path's start, so the desorption barrier is taken as the binding's size. A reaction's values are those of the site where its path was followed, and its product may lie lower at another. A table of the fastest reaction's rates takes each method's own fastest at each temperature. But on a layer each reaction's way in from the gas was followed too, and gives the top where it's the harder step. A layer's loss counts from the intact layer, with any co-reactant apart. It's that of one of the better-held molecules, so a weaker one may go sooner, and the last ones later. A method that has no value for it is given r²SCAN+rVV10's in the fates. Those and the uptakes are a freshly dosed layer's, before any co-reactant. A star marks what is bound to the surface, and ·H a molecule or ligand that has taken up a hydrogen.", "rates": {"about": "Rates are by transition-state theory, from each named method's energies on r²SCAN+rVV10's structures, with a value for each temperature. The spread is the range of the methods' logarithms. rev-vdW-DF2 and optB88-vdW are close kin, so their agreement shows little. Gases are ideal, with their translation, rigid rotation, symmetry number and spin. Calculated vibrations are r²SCAN+rVV10's harmonic ones, of the whole molecule and of the surface's light atoms that it engages. A small imaginary one counts as real, and any under 50 cm⁻¹ is raised to that. Estimated vibrations come from a rule of ours, which turns a gas's rigid motions into soft vibrations and is fitted to calculated ones, so their prefactors are only typical ones. On 919 calculated states, most of them outside that fit, it misses the free energy's thermal part by 12% on average (about 13-fold in a rate at 280 °C), and by far more with bulky ligands, so it's shifted to match a like calculated state where there is one. For a bulky precursor that is bonded or reacting on an insulator's layer, that shift instead comes from fits of ours to how tightly its structure is held, made on about 4,000 calculated states. With each face left out in turn, they miss those states' thermal part by 5% on average (about threefold in a rate at 250 °C). They're less sure in the most crowded states, and at a top that is no saddle. On a conductor's layer the same fits are used, and are less sure, since they were made on insulators. They're corrected there by half of their mean miss on the clean face, for that precursor or else for others. Where a large freed ligand's level on a layer has only an estimate, that is corrected by its mean miss on the clean faces for which we calculated the vibrations. Every site is taken to cover 0.2 nm², to match the calculated one, to ignore its neighbours and to trap each molecule that strikes it while it's empty. Desorption follows from that by detailed balance. “At once” marks a constant over kT/h, about 10¹³ s⁻¹, where this theory fails and no spread is given. A reaction's rate is how fast an unreacted site is converted for good, if that were its only reaction. A product can fall back until its by-product leaves, or until a further step uses it up, which is assumed to take a second. Only the time that a site spends unreacted is counted, so a rate can exceed that step's. A layer's group that leaves as a molecule counts as lost only once it's in the gas. An H atom that splits off an arriving molecule on a metal is assumed not to return. The rate includes the wait for a molecule, so it can't exceed the collisions, and methods that all reach that limit may still differ on the barrier. Tunnelling, other conformers and a weakly bound molecule's free gliding are left out, so the spread isn't the whole error. These are single steps on an ideal face, and not rates of growth.", "celsius": [150, 250, 350], "pressures_Pa": {"precursor": 10, "inhibitor": 100, "co-reactant": 100}}, "surfaces": {"TiN(100)": {"is": "bare TiN(100)", "work_function_eV": {"r²SCAN+rVV10": 2.79}}, "Si₃N₄": {"is": "amorphous Si₃N₄ with 4.3 NH₂ and 4.3 NH per nm²", "note": "This is one patch of 1.2 nm² of one glass, whose sites differ from each other and from other patches'. Its top has tetrahedra that share an edge, which may be unusually reactive.", "slab's_band_edges_from_the_vacuum_eV": {"r²SCAN+rVV10": {"highest_filled": -4.53, "lowest_empty": -0.76}, "HSE06-D3(BJ)": {"highest_filled": -5.15, "lowest_empty": -0.75}}}}, "precursor_on_the_clean_surfaces": {"Si₃N₄": {"cell": "1.16 nm², 105 atoms before the gas, 1×1 k-points and 570 eV", "whole_molecule": {"held_by": "no bond or hydrogen bond, going by distances", "shortest_distances_Å": {"its H to the face's Si": 2.94}, "bader_charge_of_the_bound_molecule_e": -0.02, "binding_energy_eV": {"r²SCAN+rVV10": -0.94, "rev-vdW-DF2": -0.82, "optB88-vdW": -1.08, "HSE06-D3(BJ)": -1.07, "ωB97M-V": -1.07, "spread": "0.26 eV (28%)"}, "vibrations": "calculated", "desorption": {"log10_prefactor_per_second_at_250_C": 18.2, "log10_rate_constant_per_second": {"r²SCAN+rVV10": [8.3, 10.2, 11.4], "rev-vdW-DF2": [9.7, 11.4, 12.4], "optB88-vdW": [6.5, 8.8, 10.3], "HSE06-D3(BJ)": [6.7, 8.9, 10.4], "ωB97M-V": [6.7, 8.9, 10.4], "spread": [3.2, 2.6, 2.1]}}}, "fastest_reaction_by_r²SCAN+rVV10_at_250_C": {"equation": "N–H* + Ir(MeCp)(chd) → N–Ir(chd)* + MeCpH", "sort": "exchange of its MeCp with the face's N–H", "lengths_at_its_top_Å": {"N–H, parting": 1.38, "H–C, forming": 1.34, "Ir–N, forming": 2.26}, "reaction_energy_with_the_by_product_in_the_gas_eV": {"r²SCAN+rVV10": 0.83, "rev-vdW-DF2": 0.74, "optB88-vdW": 0.56, "HSE06-D3(BJ)": 0.79, "ωB97M-V": 0.99, "spread": "0.43 eV (52%)"}, "desorption_barrier_of_the_by_product_eV": {"r²SCAN+rVV10": 0.61, "rev-vdW-DF2": 0.48, "optB88-vdW": 0.57, "HSE06-D3(BJ)": 0.58, "ωB97M-V": 0.65, "spread": "0.17 eV (28%)"}, "vibrations": "calculated", "log10_prefactor_per_second_at_250_C": 12.0, "notes_on_the_results": {"doubts": ["A neighbouring proton served, and at the path's end its group hasn't got the reacting group's own in return."]}}, "other_reactions": [{"equation": "N–H* + Ir(MeCp)(chd) → N–Ir(MeCp)(chd·H)*", "doubts": ["Some of these results are doubtful; see the notes after them."], "r²SCAN+rVV10": {"reaction_energy_eV": 0.08}, "notes_on_the_results": {"doubts": ["At 250 °C its product mostly falls back.", "Its saddle is very loose, or another motion's.", "Its reaction energy is that of a lower form of the product, to which no way was calculated."]}}, {"equation": "Ir(MeCp)(chd) → Ir(MeCp)* + chd", "doubts": ["Some of these results are doubtful; see the notes after them."], "r²SCAN+rVV10": {"reaction_energy_with_the_by_product_in_the_gas_eV": 2.17}, "notes_on_the_results": {"doubts": ["Another proposed path, which might be lower, came to nothing in DFT.", "A stretch of its way has no located saddle, and a higher one may lie there.", "One of its bonds parts where no saddle was located, so its saddle is that of another stage."]}}]}}, "inhibitor_on_the_clean_surfaces": {"TiN(100)": {"cell": "1.16 nm², 104 atoms before the gas, 3×3 k-points and 510 eV", "whole_molecule": {"held_by": "1 bond between its N and the face's Ti", "shortest_distances_Å": {"its N to the face's Ti": 2.37}, "bader_charge_of_the_bound_molecule_e": -0.05, "binding_energy_eV": {"r²SCAN+rVV10": -1.35, "rev-vdW-DF2": -1.16, "optB88-vdW": -1.31, "spread": "0.19 eV (14%)"}, "vibrations": "calculated", "desorption": {"log10_prefactor_per_second_at_250_C": 17.6, "log10_rate_constant_per_second": {"r²SCAN+rVV10": [2.8], "rev-vdW-DF2": [5.0, 7.5, 9.1], "optB88-vdW": [3.2, 6.0, 7.9]}}}, "fastest_reaction_by_r²SCAN+rVV10_at_250_C": {"equation": "aniline → NHPh* + H*, by N–H scission, with the H going to the face's N", "doubts": ["Some of these results are doubtful; see the notes after them."], "sort": "scission of its N–H bond at the face's N", "lengths_at_its_top_Å": {"N–H, parting": 1.37, "H–N, forming": 1.25}, "bader_charge_of_the_gas's_atoms_at_its_end_e": -0.31, "vibrations": "calculated and estimated", "log10_prefactor_per_second_at_250_C": 12.7, "notes_on_the_results": {"doubts": ["By r²SCAN+rVV10 at 250 °C its H could return within a second, so its rate holds only if that H is carried off."]}}, "other_reactions": [{"equation": "aniline → C₆H₆N* + H*, by C–H scission, on the face's metal atoms", "doubts": ["Some of these results are doubtful; see the notes after them."], "notes_on_the_results": {"doubts": ["Its reaction energy is that of a lower form of the product, to which no way was calculated."]}}, {"equation": "aniline → C₆H₆N* + H*, by C–H scission, with the H going to the face's N", "notes_on_the_results": {"doubts": ["At 250 °C its product mostly falls back."]}}]}, "Si₃N₄": {"cell": "1.16 nm², 105 atoms before the gas, 1×1 k-points and 510 eV", "whole_molecule": {"held_by": "1 hydrogen bond between its H and the face's N", "shortest_distances_Å": {"its H to the face's N": 2.11}, "bader_charge_of_the_bound_molecule_e": -0.02, "binding_energy_eV": {"r²SCAN+rVV10": -0.89, "rev-vdW-DF2": -0.82, "optB88-vdW": -0.97, "HSE06-D3(BJ)": -0.98, "ωB97M-V": -0.91, "spread": "0.16 eV (18%)"}, "vibrations": "calculated", "desorption": {"log10_prefactor_per_second_at_250_C": 17.1, "log10_rate_constant_per_second": {"r²SCAN+rVV10": [7.8, 9.6, 10.8], "rev-vdW-DF2": [8.7, 10.3, 11.4], "optB88-vdW": [6.8, 8.8, 10.1], "HSE06-D3(BJ)": [6.8, 8.8, 10.1], "ωB97M-V": [9.4, 10.7]}}}, "fastest_reaction_by_r²SCAN+rVV10_at_250_C": {"equation": "aniline → NHPh* + H*, by N–H scission, opening one of the face's Si–N bonds", "sort": "scission of its N–H bond", "lengths_at_its_top_Å": {"N–H, parting": 1.36, "N–Si, parting": 1.89, "H–N, forming": 1.26, "N–Si, forming": 2.05}, "bader_charge_of_the_gas's_atoms_at_its_end_e": -0.46, "vibrations": "calculated", "log10_prefactor_per_second_at_250_C": 11.9}, "other_reactions": [{"equation": "NH₂* + aniline → NHPh* + NH₃", "r²SCAN+rVV10": {"reaction_energy_with_the_by_product_in_the_gas_eV": -0.27}}]}}, "inhibitor_layers": {"TiN(100)": {"form": "a layer of C₆H₆N from aniline, held by N–Ti bonds (aniline → C₆H₆N* + ½ H₂)", "doubts": ["Some of these results are doubtful; see the notes after them."], "molecules_in_the_cell": 8, "molecules_per_nm2": 4.5, "height_Å": 6.5, "bonds_to_the_face": {"N–Ti": {"for_each_molecule": 1.0, "mean_Å": 1.97}}, "share_of_the_face_hidden_from_above": 0.92, "widest_opening_from_above_Å": 0.9, "widest_opening_with_one_missing_Å": 2.0, "energy_of_adding_the_first_eV": {"r²SCAN+rVV10": -1.27, "rev-vdW-DF2": -0.99, "optB88-vdW": -1.19, "spread": "0.28 eV (22%)"}, "loss_by_H₂": {"equation": "C₆H₆N* + H₂ → aniline + H*", "note": "In r²SCAN+rVV10 its top is crossed far faster than this, and the rate is set by the escape of what leaves.", "reaction_energy_with_the_by_product_adsorbed_eV": {"r²SCAN+rVV10": -0.02, "rev-vdW-DF2": 0.06, "optB88-vdW": 0.09, "spread": "0.11 eV"}, "reaction_energy_with_the_by_product_in_the_gas_eV": {"r²SCAN+rVV10": 1.66, "rev-vdW-DF2": 1.6, "optB88-vdW": 1.86, "spread": "0.26 eV (16%)"}, "vibrations": "calculated", "log10_rate_per_molecule_per_second": {"r²SCAN+rVV10": [-11.3, -7.4, -4.8], "rev-vdW-DF2": [-10.7, -6.9, -4.4], "optB88-vdW": [-13.8, -9.4, -6.5], "spread": [3.1, 2.5, 2.1]}}, "notes_on_the_results": {"doubts": ["The program warned of the cell with 4 molecules (density in vacuum).", "The program warned of the cell with 5 molecules (density in vacuum).", "The program warned of the cell with 6 molecules (density in vacuum).", "The program warned of the cell with 7 molecules (density in vacuum).", "The program warned of the cell with 8 molecules (density in vacuum).", "The program warned of the cell with 9 molecules (density in vacuum).", "The program warned of the layer with a hole (density in vacuum)."]}}, "Si₃N₄": {"no_layer": "No layer was built, since by r²SCAN+rVV10 the whole molecule leaves within a second even at 100 °C, and no reaction that was found would leave a lasting product within an hour at 1 kPa and up to 400 °C."}}, "precursor_on_a_full_layer": {"TiN(100)": {"cell": "1.78 nm², with 264 atoms in the slab and its layer, 2×2 k-points and a cutoff of 570 eV", "whole_molecule": {"held_by": "no bond or hydrogen bond, going by distances", "shortest_distances_Å": {"its C to an inhibitor's H": 2.61}, "height_of_its_Ir_above_the_undisturbed_layer's_highest_heavy_atom_Å": 3.8, "bader_charge_of_the_bound_molecule_e": 0.0, "binding_energy_eV": {"r²SCAN+rVV10": -0.52, "rev-vdW-DF2": -0.45, "optB88-vdW": -0.67, "spread": "0.22 eV (42%)"}, "vibrations": "estimated", "desorption": {"log10_rate_constant_per_second": {"r²SCAN+rVV10": ["at once", "at once", "at once"], "rev-vdW-DF2": ["at once", "at once", "at once"], "optB88-vdW": [11.7, 12.9, "at once"]}}}}}, "precursor_on_a_layer_with_one_molecule_missing": {"TiN(100)": {"cell": "1.78 nm², with 251 atoms in the slab and its layer, 2×2 k-points and a cutoff of 570 eV", "not_searched": ["The products of scission of its Ir–chd bond didn't keep their bonds as DFT relaxed them."], "whole_molecule": {"held_by": "no bond or hydrogen bond, going by distances", "shortest_distances_Å": {"its Ir to an inhibitor's H": 3.09}, "height_of_its_Ir_above_the_undisturbed_layer's_highest_heavy_atom_Å": 2.0, "bader_charge_of_the_bound_molecule_e": 0.0, "binding_energy_eV": {"r²SCAN+rVV10": -0.74, "rev-vdW-DF2": -0.64, "optB88-vdW": -0.91, "spread": "0.27 eV (36%)"}, "vibrations": "estimated", "desorption": {"log10_prefactor_per_second_at_250_C": 18.3, "log10_rate_constant_per_second": {"r²SCAN+rVV10": [10.8, 12.2, "at once"], "rev-vdW-DF2": [12.0, "at once", "at once"], "optB88-vdW": [8.8, 10.6, 11.8], "spread": [3.2, null, null]}}}}}, "comparison": {"about": "These are calculated steps on ideal slabs, and no forecast of whether or where a film grows, even where the methods agree. A rule that we built on such steps called 22 of 50 published cases of selective deposition rightly (44%), where always saying “no selectivity” gets 25. What follows comes from the same states as the rates above. The precursor's uptake is how often an empty site gains it for at least a second. Where the bound molecule stays that long, every collision is assumed to count, less any that a calculated saddle before that state turns back. Otherwise it's the collisions times the chance of its likeliest reaction that leaves its central atom there. It has a range where a product can fall back or carry that atom off, or where the whole molecule, if it ignored its neighbours, would fill most sites but leaves within a second, as the further step that uses that state up takes a second or no time. Where r²SCAN+rVV10 has a by-product leave within that second, its calculated exit is the further step, and gives no range. By our own criterion the inhibitor stays where a lone molecule takes the layer's form within 100 s at 100 Pa, and then can't return to the gas within a second. A form that loses an H to a metal, or an acidic one to a bare metallic nitride's N or a metal's adsorbed O (whose hop to the metal is assumed), stays instead unless it's over 0.2 eV uphill in free energy, with that H adsorbed or gone as H₂ at 0.1 Pa, and always where we lack the H's energy. The layer is then taken to be complete, unless heat removes one of its molecules, or takes one over the top of a scission on a metal (other than a β hydrogen's), within a second, which may only thin it, and the precursor then has no rate. Nor has it where a form that wouldn't last crosses such a top, or loses one of two fragments other than H, sooner than it returns to the gas. Otherwise, where no form stays the surface is taken to be clean, though a few molecules may still break there, and where only another form does, whose layer wasn't calculated, the precursor has no rate. A layer is full by our own cut-off on what a further molecule gains, and a missing molecule's site is as it was before the inhibitor came. Further bonds, cross-links and reactions of a molecule's leftover ligands are left out, and only a few sorts of loss were searched. A form that has given off a by-product is assumed not to return, though on a hydroxylated oxide it might, by taking a neighbouring OH's proton.", "the_inhibitor's_fate": {"TiN(100)": {"note": "These leave out its decomposition, which has no calculated rate.", "r²SCAN+rVV10": ["stays unless it decomposes", "stays unless it decomposes", "stays unless it decomposes"], "rev-vdW-DF2": ["stays unless it decomposes", "stays unless it decomposes", "stays unless it decomposes"], "optB88-vdW": ["stays unless it decomposes", "stays unless it decomposes", "stays unless it decomposes"]}, "Si₃N₄": {"r²SCAN+rVV10": ["reacts too slowly to stay", "reacts too slowly to stay", "reacts too slowly to stay"], "rev-vdW-DF2": ["reacts too slowly to stay", "reacts too slowly to stay", "reacts too slowly to stay"], "optB88-vdW": ["reacts too slowly to stay", "reacts too slowly to stay", "reacts too slowly to stay"], "HSE06-D3(BJ)": ["reacts too slowly to stay", "reacts too slowly to stay", "reacts too slowly to stay"], "ωB97M-V": ["reacts too slowly to stay", "reacts too slowly to stay", "reacts too slowly to stay"]}}, "log10_of_the_precursor's_uptake_on_TiN(100)_over_that_on_Si₃N₄": {"without the inhibitor": {"r²SCAN+rVV10": [16.9, 14.8, 13.4], "rev-vdW-DF2": [17.1, 15.0, "12.0 to 13.6"], "optB88-vdW": [14.2, 12.7, 11.6], "spread": [2.9, 2.3, 2.0]}}, "at_250_C": {"the inhibitor": "By r²SCAN+rVV10, on TiN(100) the inhibitor stays unless it decomposes, and on Si₃N₄ it reacts too slowly to stay. On TiN(100) the layer's form lasts only if the H that it loses is carried off. On TiN(100) no rate is given for the layer's loss by heat.", "without the inhibitor": "By r²SCAN+rVV10, on TiN(100) the precursor is taken up by reacting (Ir(MeCp)(chd) → Ir(chd)* + MeCp*), at about 10^4 s⁻¹. On TiN(100) part of that reaction's way has no calculated top, so the rate may be too high. On Si₃N₄ the precursor is taken up by reacting (N–H* + Ir(MeCp)(chd) → N–Ir(chd)* + MeCpH), at under 10^-10 s⁻¹. On Si₃N₄ part of that reaction's way has no calculated top, so the rate may be too high. Its calculated uptake is at least tenfold faster on TiN(100) by all 3 methods."}}, "run_times": {"about": "Measured hours of all the calculations that this pair draws on, most of which other records share. A card is a GPU.", "programs": ["dft", "dft", "PET-MAD-S 1.6.0", "simple-dftd3 1.7"], "r²SCAN+rVV10": {"core_hours": 2889.09}, "rev-vdW-DF2": {"core_hours": 202.1}, "optB88-vdW": {"core_hours": 184.02}, "HSE06-D3(BJ)": {"core_hours": 21.18, "card_hours": 0.05}, "ωB97M-V": {"core_hours": 45.5, "card_hours": 0.08}, "searches, and other runs": {"core_hours": 827.46, "card_hours": 0.3}}}